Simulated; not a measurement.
{"formula": "Cs3Na2HgF9", "space_group": "P-3m1", "property": "orbital make-up of the electronic states", "method": {"name": "r²SCAN, with Löwdin's projections of the states", "program": "our DFT code", "known_error": "In our tests on 61 crystals, our DFT code and VASP agreed within 0.05 eV on a centre and 1 point on a share nine times in ten, but another choice of orbitals often changes a share by 10 to 60% of itself, and typically moves a centre by 0.1 eV, or by 0.3 for an early metal's d and 0.7 for a metal's p."}, "notes": ["Our DFT code projects the states on free atoms' orbitals, made orthogonal by Löwdin's method, and our own script averages over energy, so counts and shares are approximate.", "A shell's centre is the mean energy of the middle 80% of its filled states, over all its element's atoms, and its marks are the means around their 10% and 90% points. Its count includes its share of the bonds, so a formally empty shell has one too.", "What a shell has below the lowest energy that is counted, as in the 2s bands of N, O and F, is left out, so its count can be short.", "Energies are from the Fermi level, and states are counted down to −12 eV, or −17 for Cs 5p and Hg 5d. A shell may have gaps between its marks, so its centre is a mean and needn't be a level. Weight in a distant band can pull a mark far out, and the centre too.", "Densities of states are of both spins, and are converged to about 5%, except beside narrow peaks and in dips. Those at the Fermi level are averaged over about 0.1 eV, so beside a steep edge they take in its tail.", "The empty d shell of Cs isn't projected on, though those of Ca, Sr and Ba are. So the other atoms' figures take in part of that weight, and can read up to about a fifth higher than they would beside one of those three.", "The rest of the states lies in shells that aren't named, such as most elements' outer s, or in no orbital, as between the atoms. Most metals' empty p shells aren't projected on, so their neighbours' counts and shares take in part of that weight.", "These states are calculated without spin–orbit coupling, which would split Cs 5p and Hg 5d.", "The remaining notes are on the crystal's structure and ground state.", "Without a U, r²SCAN can turn an insulating oxide or halide with moments into a metal.", "r²SCAN can give a metal moments that are too large, or that the real one lacks, and can choose the wrong order."], "caution": "The crystal's structure or ground state is in some doubt; see the notes after the results.", "values": {"filled_shells": {"Cs 5p": {"electrons_per_atom": 5.9, "centre_eV": -5.02, "lower_mark_eV": -5.3, "upper_mark_eV": -3.9}, "Hg 5d": {"electrons_per_atom": 9.3, "centre_eV": -6.22, "lower_mark_eV": -7.3, "upper_mark_eV": -2.5}, "F 2p": {"electrons_per_atom": 5.7, "centre_eV": -1.89, "lower_mark_eV": -4.5, "upper_mark_eV": -0.3}}, "states_at_the_fermi_level_per_eV_per_atom": 0.61, "mean_states_per_eV_per_atom_in_ranges_from_the_fermi_level": {"−1.5 to 0 eV": 0.89, "−0.3 to 0 eV": 0.9, "0 to 0.3 eV": 0.45, "0 to 1.5 eV": 0.09}, "shares_at_the_fermi_level_percent": {"F 2p": 84, "Hg 5d": 13, "the rest": 2}, "states_at_the_fermi_level_per_eV_per_atom_of_its_element": {"Hg 5d": 1.22, "F 2p": 0.86}}, "structure": {"cell": {"a": 6.349, "c": 7.807}, "sites": [["Cs", "1a", 0, 0, 0], ["Cs", "2d", "1/3", "2/3", 0.3016], ["Na", "2d", "1/3", "2/3", 0.843], ["Hg", "1b", 0, 0, 0.5], ["F", "3e", 0.5, 0, 0], ["F", "6i", 0.1579, 0.8421, 0.6537]], "relaxed_in": "r²SCAN", "starting_structure": "a calculated one from the Alexandria database"}, "ground_state": {"method": "r²SCAN", "program": "our DFT code", "energy_above_hull_meV_per_atom": 10, "magnetic_order": "ferromagnetic"}, "notes_on_the_results": {"notes": ["Within 1.5 eV of the Fermi level the density of states, per eV and atom and averaged over about 0.1 eV, is highest (1.77) at −0.50 eV. It stays above half of that from −0.72 to −0.18 eV. Within 1.5 eV of the Fermi level it is lowest (0.000) at the upper end of that range.", "The remaining notes are on the crystal's structure and ground state.", "The Hg ions lie on a symmetry axis and, by a rough count from the net moment, may have their d level partly filled. Uniform strains that split it led to no clearly lower state, but no run started from a Jahn–Teller distortion that alternates from ion to ion. So r²SCAN could have missed a gap that needs such a distortion, or an order of the orbitals or charges.", "The ground state's Fermi level lies about 0.2 eV below a gap of about 4.5 eV, with 2 holes between them for every 15 atoms."]}, "run_times": {"this_property": ["Our DFT code, r²SCAN single point with density of states (15 atoms, 245 k-points, 1,296-point k-mesh for the density of states, spin-polarised): 83 s on 16 vCPUs (Intel Xeon)."]}}